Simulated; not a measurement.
{"formula": "Ba2RhCu", "space_group": "P6_3/mmc", "property": "orbital make-up of the electronic states", "method": {"name": "r²SCAN+rVV10, with Löwdin's projections of the states", "program": "our DFT code", "known_error": "In our tests on 61 crystals, our DFT code and VASP agreed within 0.05 eV on a centre and 1 point on a share nine times in ten, but another choice of orbitals often changes a share by 10 to 60% of itself, and typically moves a centre by 0.1 eV, or by 0.3 for an early metal's d and 0.7 for a metal's p."}, "notes": ["Our DFT code projects the states on free atoms' orbitals, made orthogonal by Löwdin's method, and our own script averages over energy, so counts and shares are approximate.", "A shell's centre is the mean energy of the middle 80% of its filled states, over all its element's atoms, and its marks are the means around their 10% and 90% points. Its count includes its share of the bonds, so a formally empty shell has one too.", "Energies are from the Fermi level, and states are counted down to −12 eV, or −17 for Ba 5p. A shell may have gaps between its marks, so its centre is a mean and needn't be a level. Weight in a distant band can pull a mark far out, and the centre too.", "Densities of states are of both spins, and are converged to about 5%, except beside narrow peaks and in dips. Those at the Fermi level are averaged over about 0.1 eV, so beside a steep edge they take in its tail.", "The rest of the states lies in shells that aren't named, such as most elements' outer s, or in no orbital, as between the atoms. Most metals' empty p shells aren't projected on, so their neighbours' counts and shares take in part of that weight.", "The empty d shell of Ba is projected on for the shares, and not for the counts.", "The d shell of Ba is wide enough to take in part of the neighbours' states, so its weight at the Fermi level can be too high.", "These states are calculated without spin–orbit coupling, which would split Ba 5p."], "structure": {"cell": {"a": 4.37, "c": 16.66}, "sites": [["Ba", "4f", "1/3", "2/3", 0.6284], ["Rh", "2c", "1/3", "2/3", 0.25], ["Cu", "2b", 0, 0, 0.25]], "relaxed_in": "r²SCAN+rVV10", "starting_structure": "a calculated one from the Open Quantum Materials Database"}, "values": {"filled_shells": {"Ba 5p": {"electrons_per_atom": 6.0, "centre_eV": -13.86, "lower_mark_eV": -14.1, "upper_mark_eV": -13.7}, "Rh 4d": {"electrons_per_atom": 8.9, "centre_eV": -1.75, "lower_mark_eV": -3.3, "upper_mark_eV": -0.8}, "Cu 3d": {"electrons_per_atom": 9.8, "centre_eV": -2.8, "lower_mark_eV": -3.3, "upper_mark_eV": -1.4}}, "states_at_the_fermi_level_per_eV_per_atom": 0.31, "mean_states_per_eV_per_atom_in_ranges_from_the_fermi_level": {"−1.5 to 0 eV": 1.09, "−0.3 to 0 eV": 1.15, "0 to 0.3 eV": 0.25, "0 to 1.5 eV": 0.76}, "shares_at_the_fermi_level_percent": {"Ba 5d": 38, "Rh 4d": 24, "Cu 3d": 10, "the rest": 28}, "states_at_the_fermi_level_per_eV_per_atom_of_its_element": {"Ba 5d": 0.24, "Rh 4d": 0.29, "Cu 3d": 0.12}}, "ground_state": {"method": "r²SCAN+rVV10", "program": "our DFT code", "energy_above_hull_meV_per_atom": 0, "magnetic_order": "none"}, "notes_on_the_results": {"notes": ["Within 1.5 eV of the Fermi level the density of states, per eV and atom and averaged over about 0.1 eV, is highest (2.21) at −1.15 eV. It stays above half of that from −1.93 to −0.93 eV, which reaches beyond those 1.5 eV. Within 1.5 eV of the Fermi level it is lowest (0.20) at +0.10 eV."]}, "run_times": {"this_property": ["Our DFT code, r²SCAN+rVV10 single point with density of states, 2 runs (8 atoms, 243 k-points, 1,156-point k-mesh for the density of states): 18 to 22 s each on 16 vCPUs (AMD EPYC).", "Of these, the runs added for the analysis of the shells (methods run: r²SCAN+rVV10) used 5.9 vCPU-minutes.", "Of these, the runs added for the analysis of the Fermi level (methods run: r²SCAN+rVV10) used 4.8 vCPU-minutes.", "A calculation may also rest on runs that weren't added for it."]}}